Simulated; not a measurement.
{"formula": "MgPd4Ga3", "space_group": "R3", "property": "electric field gradients and quadrupole couplings", "method": {"name": "r²SCAN", "program": "our DFT code", "known_error": "In our tests on 74 crystals, 83 quadrupole couplings of various elements lay typically 10% from the measured ones, and within 25% four times in five, though small ones can be far off."}, "notes": ["The gradients are for atoms at rest. Vzz is the tensor's principal value of largest size. A coupling is the size of eQVzz/h, for the isotope's tabulated quadrupole moment Q (Stone, IAEA, INDC(NDS)-0833, 2021). A site's number counts its element's sites in the structure's order."], "caution": "Some of these results are doubtful; see the notes after them.", "values": {"sites": {"Mg": {"Vzz_1e21_V_per_m2": -1.11, "asymmetry": 0.0, "isotope": "25Mg", "quadrupole_coupling_size_MHz": 5.33, "highest_NQR_line_MHz": 1.6}, "Pd1": {"Vzz_1e21_V_per_m2": 1.59, "asymmetry": 0.0, "isotope": "105Pd", "quadrupole_coupling_size_MHz": 25.3, "highest_NQR_line_MHz": 7.6}, "Pd2": {"Vzz_1e21_V_per_m2": 0.97, "asymmetry": 0.38, "isotope": "105Pd", "quadrupole_coupling_size_MHz": 15.6, "highest_NQR_line_MHz": 4.54}, "Ga": {"Vzz_1e21_V_per_m2": -5.61, "asymmetry": 0.39, "Vzz_axis": "towards a neighbouring Pd", "isotope": "69Ga", "quadrupole_coupling_size_MHz": 23.2, "highest_NQR_line_MHz": 11.9}}}, "structure": {"cell": {"a": 6.909, "c": 8.71}, "sites": [["Mg", "3a", 0, 0, 0], ["Pd", "3a", 0, 0, 0.3054], ["Pd", "9b", 0.0225, 0.7608, 0.7677], ["Ga", "9b", 0.0985, 0.39, 0.2079]], "relaxed_in": "r²SCAN", "starting_structure": "a guess, made by putting other elements into another crystal's structure, and relaxing or resizing it with learned potentials"}, "ground_state": {"method": "r²SCAN", "program": "our DFT code", "energy_above_hull_meV_per_atom": 13, "magnetic_order": "none"}, "notes_on_the_results": {"notes": ["By Löwdin's projections, Ga's p orbital along the axis of Vzz holds 0.86 electrons, and the two across it 0.73 each on average. These counts move charge from anions to cations, so they compare only between sites with like neighbours, and to about 0.03 electron. In our tests an imbalance of under 0.2 electron followed the gradient poorly.", "The gradient at Pd1 and Pd2 is what is left of large parts that cancel. In our repeats of gradients over 0.3 × 10²¹ V/m² that passed our other checks, our DFT code's and VASP's sizes differed by over a quarter at 3 of 36 sites of Pd and 12 of 55 of Pt.", "At Mg, Pd1 and Pd2, a coarser mesh of k-points may change the gradient by up to a quarter, or by 0.04 × 10²¹ V/m² where it is small.", "The remaining notes are on the crystal's structure and ground state.", "Learned potentials relaxed some other structures of this formula and put them higher, and DFT didn't calculate them, so one may still be lower."]}, "run_times": {"this_property": ["Our DFT code, r²SCAN single point with electric field gradients, 2 runs (8 atoms): 24 s (1,458 k-points) and 43 s (3,456 k-points) on 16 vCPUs (AMD EPYC).", "Our DFT code, r²SCAN single point (8 atoms, 686 k-points): 71 s on 4 vCPUs (AMD EPYC).", "Together these used 23 vCPU-minutes."]}}